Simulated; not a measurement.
{"formula": "SrSc(BO3)2", "space_group": "R-3", "property": "optical response and colour of a metal", "method": {"name": "r²SCAN", "program": "dft", "known_error": "In our tests on 21 metals, its reflectance near 633 nm missed the measured one by 4 percentage points in the median, but by 19 to 28 in copper, TiN and AuAl₂, and in an earlier test by 38 in VN."}, "notes": ["The spectrum is that of independent particles, without local fields or spin–orbit coupling. The free electrons' damping isn't calculated, but taken as 0.1 eV. The transitions between bands are smeared by 0.1 eV, and their lifetimes, which would smooth peaks and dips, are left out.", "A reflectance is a flat surface's at normal incidence, and the colour is that of its mirror reflection in daylight. They and ε are means over polarisations. The film is free-standing and has that mean ε, and the sunlight is AM1.5G. The sphere is far smaller than the wavelength, and a value for a range is a mean over photon energy. The dip is the lowest clear local minimum from 390 to 750 nm, and its place is only rough.", "These are the figures of the magnetic order that is given, and can change much with that order. The plasma energy and colour can be far off if the moments are false.", "The lowest plasmon is taken as the first energy at which ε₁ rises through zero with an ε₂ under 2, or under 5 if that zero is sharp. The strongest peak of energy loss can lie far higher.", "The remaining notes are on the crystal's structure and ground state.", "r²SCAN can give a metal moments that are too large, or that the real one lacks, and can choose the wrong order."], "caution": "The crystal's structure or ground state is in some doubt; see the notes after the results.", "values": {"unscreened_plasma_energy_of_free_electrons_eV": 0.78, "least_unscreened_plasma_energy_over_polarisations_eV": 0.42, "polarisation_of_plasmon_and_onset": "across c", "lowest_plasmon_eV": 0.52, "interband_onset_eV": null, "width_of_clear_window_above_plasmon_eV": 0.04, "reflectance_percent": {"450 nm": 5, "550 nm": 2, "633 nm": 5, "650 nm": 5}, "permittivity_at_633_nm": {"ε1": 1.6, "ε2": 0.92}, "dip_in_reflectance": {"wavelength_nm": 530, "reflectance_percent": 2}, "interband_ε2": {"0.5 eV": 0.41, "0.75 eV": 3.3, "1 eV": 4.3, "1.25 eV": 2.9, "1.5 eV": 1.7, "2 eV": 0.88, "3 eV": 0.01, "5 eV": 0.32}, "colour_CIELAB": {"L*": 20, "a*": 12, "b*": -9, "C*": 15}, "sunlight_absorbed_by_an_opaque_piece_percent": 89, "daylight_through_a_10_nm_film_percent": 95, "width_of_hyperbolic_range_eV": 0.0, "absorption_of_a_small_sphere_in_water_um2_per_um3": {"400 to 700 nm": 3.0, "700 to 1350 nm": 11}, "mean_interband_ε2_from_800_to_2500_nm": 2.9}, "structure": {"cell": {"a": 5.024, "c": 16.76}, "sites": [["Sr", "3a", 0, 0, 0], ["Sc", "3b", 0, 0, 0.5], ["B", "6c", 0, 0, 0.2399], ["O", "18f", 0.0391, 0.4253, 0.9081]], "relaxed_in": "r²SCAN", "starting_structure": "a calculated one from the Alexandria database"}, "ground_state": {"method": "r²SCAN", "program": "dft", "energy_above_hull_meV_per_atom": 101, "magnetic_order": "ferromagnetic", "kind_of_order_is_decided_in_this_method": false}, "notes_on_the_results": {"notes": ["The free electrons' plasma energy is 0.78 eV (0.9 across c and 0.4 along c). The plasmon is given for light polarised across c, where the crystal conducts best. With the transitions between bands, the lowest plasmon lies at 0.52 eV, where that polarisation's ε₁ rises through zero and ε₂, with the free electrons' part, is 1.2. By axis, the lowest plasmons are: 0.52 eV across c and 0.53 eV along c.", "Up to 8 eV, the mean ε₂ of the transitions between bands has local peaks of 4.6 at 0.9 eV, 0.75 at 4.4 eV and 2.4 at 6.9 eV. For light polarised across c, the ε₂ of the transitions between bands is already over 1 at 0.3 eV, the lowest energy that is looked at, so no onset is given. But it falls under 1 higher up. Counting only energies below 5 eV, it stays there longest from 1.96 eV, and that stretch ends at 4.35 eV. It stays under 1 from the plasmon up to 0.55 eV, which is a clear window of 0.04 eV, less than the transitions are smeared by.", "Between 0.5 and 5 eV, a small sphere of it in water absorbs with its most prominent peak at 1.44 eV, where its cross-section for each volume is 15 μm² per μm³ and ε is 0.09 + 2.9i for the polarisation that absorbs most. The sphere's plasmon needs ε₁ near −3.5 and a small ε₂.", "The remaining notes are on the crystal's structure and ground state.", "The magnetic order is undecided, since a rougher run with opposed spins, which are slight within the atomic spheres, ended near or below parallel spins and wasn't followed up.", "The crystal's carriers and moments are those of holes in its anions' p bands. A functional without exact exchange spreads such holes too far, and so can a hybrid on the same symmetric structure. A real crystal would probably trap them, on single anions or in bonds between two, and not be a magnetic metal."]}, "run_times": {"this_property": ["r²SCAN single point with independent-particle optics (10 atoms, 700 k-points, 175-point k-mesh for the optics, 82 bands, k·p interpolation between the k-points, spin-polarised): 20 s on 16 vCPUs (AMD EPYC)."]}}